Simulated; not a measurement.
{"formula": "Ra2GdCu2CoO7", "space_group": "Pmmm", "property": "magnetic ground state among collinear orders", "method": {"name": "r²SCAN+U (U = 3 eV on Cu and 2.3 eV on Co)", "program": "dft", "known_error": "On oxides and halides with a U in our tests, it told rightly whether a magnet has a net moment or is an antiferromagnet in 158 of 184, missed measured ordered moments by 0.3 μB on average, and gave an order to 10 of 11 that really have none."}, "notes": ["The moments are spins alone, and a site's is that within a sphere whose radius is about 0.4 of its atom's shortest bond.", "A label such as O4 counts that element's sites, in the structure's order.", "The values with spin–orbit coupling rest on a further run, with no atom moved and the spins started along c. All the others leave it out.", "Nearly all the compounds of Ra from which the hull is built are copies of like elements' compounds, so a missing competing phase is likelier than usual.", "In our tests on ten oxides and oxychlorides of divalent Cu, the gap in r²SCAN with a U missed measured ones by 0.4 eV on average, and was from 1.0 too narrow to 0.4 too wide.", "Where Cu is beyond divalent, the gap and the moments can be false: r²SCAN with a U gave both to LaCuO₃, whose films are paramagnetic metals (Wang et al., arXiv:2504.07369, 2025)."], "caution": "Some of these results are doubtful; see the notes after them.", "structure": {"cell": {"a": 3.91, "b": 3.899, "c": 12.062}, "sites": [["Ra", "2q", 0, 0, 0.313], ["Gd", "1a", 0, 0, 0], ["Cu", "2t", 0.5, 0.5, 0.1347], ["Co", "1h", 0.5, 0.5, 0.5], ["O", "1d", 0.5, 0, 0.5], ["O", "2r", 0, 0.5, 0.121], ["O", "2s", 0.5, 0, 0.1199], ["O", "2t", 0.5, 0.5, 0.3514]], "relaxed_in": "r²SCAN+U (U = 3 eV on Cu and 2.3 eV on Co)", "starting_structure": "a guess, made by putting other elements into another crystal's structure, with its cell estimated from like compounds, by learned potentials and a fit to DFT's volumes"}, "values": {"magnetic_order": "antiferromagnetic", "kind_of_order_is_decided_in_this_method": true, "net_moment_μB_per_formula_unit": 0.0, "site_moments_μB": {"Gd": [6.89, -6.89], "Cu": [0.58, -0.58], "Co": [1.69, -1.69], "O4": [0.08, -0.08]}, "with_spin_orbit": {"sizes_of_spin_moments_μB": {"Gd": 6.86, "Cu": 0.58, "Co": 1.69}}, "without_it_on_the_same_k_points": {"sizes_of_spin_moments_μB": {"Gd": 6.89, "Cu": 0.58, "Co": 1.69}}, "list_of_orders": [{"order": "the ground state's order (spins opposed in all of the Cu–Cu pairs at 3.37 Å, all at 3.90 Å, all at 3.92 Å, all of the Co–Co pairs at 3.92 Å and all of the Co–Cu pairs at 4.32 Å)", "energy_meV_per_magnetic_atom": -61}, {"order": "spins opposed in none of the Cu–Cu pairs at 3.37 Å, all at 3.90 Å, all at 3.92 Å, all of the Co–Co pairs at 3.92 Å and all of the Co–Cu pairs at 4.32 Å", "energy_meV_per_magnetic_atom": -59}, {"order": "spins opposed in all of the Cu–Cu pairs at 3.37 Å, all at 3.90 Å, all at 3.92 Å, all of the Co–Co pairs at 3.92 Å and none of the Co–Cu pairs at 4.32 Å", "energy_meV_per_magnetic_atom": -59}, {"order": "Cu opposed to Gd and Co (spins opposed in none of the Cu–Cu pairs at 3.37 Å, none at 3.90 Å, none at 3.92 Å, none of the Co–Co pairs at 3.92 Å and all of the Co–Cu pairs at 4.32 Å)", "energy_meV_per_magnetic_atom": -5.8}, {"order": "Cu and Co opposed to Gd", "energy_meV_per_magnetic_atom": -4.1}, {"order": "Co opposed to Gd and Cu (spins opposed in none of the Cu–Cu pairs at 3.37 Å, none at 3.90 Å, none at 3.92 Å, none of the Co–Co pairs at 3.92 Å and all of the Co–Cu pairs at 4.32 Å)", "energy_meV_per_magnetic_atom": -1.4}, {"order": "parallel spins", "energy_meV_per_magnetic_atom": 0}]}, "ground_state": {"method": "r²SCAN+U", "program": "dft", "energy_above_hull_meV_per_atom": 30}, "notes_on_the_results": {"notes": ["By their coarse meshes of k-points, the list's energies can be several meV off.", "Cu and Co spins are opposed in all of the Cu–Cu pairs at 3.25 Å and in all of the Co–Co pairs at 3.90 Å. Gd spins are opposed in all of the Gd–Gd pairs at 3.90 Å and in none at 5.52 Å. The pairs of Cu and Co spins that O bridges at over 140° are Co–O–Co at 3.90 Å (180°), all opposed; and Cu–O–Cu at 3.90 Å (170°), all opposed.", "This is the lowest state found from 18 collinear starts. The list's distances and energies, per Gd or Cu or Co atom, are from rougher runs with fewer k-points, on the structure relaxed from parallel spins. With the two compared states relaxed and with the full k-points, this state lies 73 meV per Gd or Cu or Co atom below parallel spins. The list leaves out further states, from −56 up. In the list, the states at −5.8, −4.1, −1.4 and 0 are metals.", "The electrons with a U may settle in several states, and this is the lowest that a search found in this cell. The orbitals with a U have less symmetry than the starting structure, and the atoms were free to follow. A run that starts from free atoms' orbitals, with high parallel spins, ends instead in a metal. Before DFT's relaxation, which may have begun from a structure that a learned potential had relaxed, that lies 7 meV per atom above the lowest state that a search of the orbitals finds."]}}